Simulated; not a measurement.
{"formula": "Sr2RuO5", "space_group": "Pnma", "property": "refractive index and optical absorption", "method": {"name": "r²SCAN by independent particles, moved to HSE06's gap, without excitons, local fields, phonons or spin–orbit coupling", "program": "dft", "known_error": "We have no test on magnets, and in our tests on 54 other crystals with direct gaps over 1.2 eV, it missed the refractive index measured below the gap by 3% on average."}, "notes": ["The onsets share the error of HSE06's gap. In our one test on a magnet of a 4d or 5d metal HSE06's gap was about 2 eV wider than the measured one, and in 44 magnetic insulators of 3d metals it missed by 0.7 eV on average.", "The remaining notes are on the crystal's structure and ground state.", "r²SCAN can choose the wrong magnetic order, or give one to a crystal that really has none."], "caution": "Some of these results are doubtful; see the notes after them.", "structure": {"cell": {"a": 7.058, "b": 5.542, "c": 10.857}, "sites": [["Sr", "4c", 0.0351, 0.25, 0.2062], ["Sr", "4c", 0.3136, 0.25, 0.9167], ["Ru", "4c", 0.3091, 0.25, 0.5638], ["O", "4a", 0, 0, 0], ["O", "4c", 0.2266, 0.25, 0.3971], ["O", "4c", 0.4657, 0.25, 0.6987], ["O", "8d", 0.1504, 0.0056, 0.6144]], "relaxed_in": "r²SCAN", "starting_structure": "a calculated one from the Alexandria database"}, "values": {"refractive_index_at_long_wavelengths": 2.65, "electronic_permittivity": 7.05, "refractive_index_at_589_nm": 1.86, "refractive_index_at_589_nm_by_polarisation": {"along a": 1.57, "along b": 2.55, "along c": 1.46}, "birefringence_at_long_wavelengths": 0.241, "birefringence_at_589_nm": 1.123, "abbe_number": null, "onset_of_direct_absorption_at_1_per_μm_eV": 1.54, "onset_above_band_gap_eV": 0.01, "onset_of_direct_absorption_at_10_per_μm_eV": 1.64, "direct_absorption_at_589_nm_per_μm": 14, "efficiency_of_an_ideal_solar_cell_0.5_μm_thick_by_direct_absorption_percent": 31.3}, "ground_state": {"method": "r²SCAN", "program": "dft", "energy_above_hull_meV_per_atom": 14, "magnetic_order": "antiferromagnetic"}, "notes_on_the_results": {"notes": ["Every transition is moved up by 1.27 eV, which makes the least direct gap 1.54 eV, as in HSE06. That is also its band gap, to within 0.02 eV.", "The transition across r²SCAN's least direct gap is weak: its Kane energy 2|p|²/m is 0.03 eV, as a mean over polarisations (0.03 along a, 0.01 along b and 0.04 along c). That is summed over the 2 transitions within about 0.03 eV of the lowest. The first transition at that point whose mean Kane energy is 1 eV or more lies 2.55 eV higher.", "The polarisations' onsets lie close together: their spread, from where one reaches 1 per μm to where all do, is 0.02 eV.", "Up to 9 eV, the mean ε₂, smoothed, has 5 peaks, of which the lowest in energy and the most prominent are 8.1 at 1.7 eV, 7.1 at 4.2 eV, 5.0 at 6.1 eV and 4.9 at 8.1 eV.", "Light of 589 nm lies above the direct gap, so the index there is the real part of a complex one, which we haven't tested and which can change fast with the wavelength. The mean index rises by 0.2846 from 656 to 486 nm, for an Abbe number of 3.0, which doesn't count, since the crystal absorbs at or near those wavelengths.", "The mean indices, the absorption, its onsets and the efficiency are from n and k averaged over the three principal polarisations, whose permittivities are the eigenvalues of the complex tensor. The electronic permittivity is the mean of those eigenvalues in the static limit, and so needn't be the mean index squared. At 589 nm the three polarisations have indices of 1.46, 1.54 and 2.58, and coefficients 4πk/λ of 21, 16 and 3.7 per μm. The calculated state has less symmetry than the space group, so the principal polarisations aren't those that the space group singles out, and this spectrum is that of one domain. Where the polarisations differ much, a real film or powder can be far from their mean, depending on its grains' size and orientation.", "Sunlight (AM1.5G) offers 27.8 mA/cm² above the band gap of 1.54 eV, of which a film 500 nm thick on a mirror, with no reflection at its front, absorbs 27.4. With only the radiative loss of a perfect absorber with that gap, a film's efficiency would be 31.3%. That is as uncertain as the absorption near the edge.", "The shift exceeds the gap that it corrects, so the strength of the absorption near the edge is uncertain. Where that absorption is strong, the index is uncertain too, even at long wavelengths. In a magnet one shift for all transitions is crude, and those within an ion's own shell, which colour many such crystals, are missing. Its magnetic order, with its orbitals, has less symmetry than the given structure, and so adds to any difference between polarisations. Domains, or warmth, would average that part out.", "The order of its spins splits polarisations that the given structure makes alike, so the spread of the onsets is unsure, and the birefringence may owe something to that order.", "HSE06 can hold up moments and open a false gap in a compound of a 4d or 5d metal that is really a metal, as many ruthenates and molybdates are.", "The remaining notes are on the crystal's structure and ground state.", "In its magnetic order, a distortion shifts atoms by up to 0.01 Å, which is averaged out in the structure that is given.", "Without a U, the gap in r²SCAN of a compound with moments on an open d shell can be several times too narrow.", "The ground state leaves out spin–orbit coupling, which is strong on Ru, and can change or remove the moments, and with them the order and any gap."]}, "run_times": {"this_property": ["HSE06 single point with band energies (64 atoms, 6 k-points, bands at 3 k-points, spin-polarised): 1.9 min on 32 vCPUs (AMD EPYC).", "r²SCAN single point with independent-particle optics, 2 runs (64 atoms, 54 k-points, spin-polarised): 3.8 min (1 k-point for the optics, 193 empty bands) and 2.5 h (304 empty bands) on 16 vCPUs (AMD EPYC).", "Together these used 43 vCPU-hours."]}}